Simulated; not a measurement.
{"formula": "Cu2ZnGa", "space_group": "Fm-3m", "property": "optical response and colour of a metal", "method": {"name": "r²SCAN", "program": "dft", "known_error": "In our tests on 21 metals, its reflectance near 633 nm missed the measured one by 4 percentage points in the median, but by 19 to 28 in copper, TiN and AuAl₂, and in an earlier test by 38 in VN."}, "notes": ["The spectrum is that of independent particles, without local fields or spin–orbit coupling. The free electrons' damping isn't calculated, but taken as 0.1 eV. The transitions between bands are smeared by 0.1 eV, and their lifetimes, which would smooth peaks and dips, are left out.", "A reflectance is a flat surface's at normal incidence, and the colour is that of its mirror reflection in daylight. They and ε are means over polarisations. The film is free-standing and has that mean ε, and the sunlight is AM1.5G. The sphere is far smaller than the wavelength, and a value for a range is a mean over photon energy.", "r²SCAN puts the filled d bands of Cu too high, so any transitions from them begin too low, in a true metal by some tenths of an eV.", "The lowest plasmon is taken as the first energy at which ε₁ rises through zero with an ε₂ under 2, or under 5 if that zero is sharp. The strongest peak of energy loss can lie far higher. Over 8 eV ε₁ often grazes zero, so the plasmon can be many eV wide, and another zero could have counted. Its energy hasn't been tested against measurement."], "structure": {"cell": {"a": 5.885}, "sites": [["Cu", "8c", 0.25, 0.25, 0.25], ["Zn", "4a", 0, 0, 0], ["Ga", "4b", 0.5, 0.5, 0.5]], "relaxed_in": "r²SCAN", "starting_structure": "a calculated one from the Alexandria database"}, "values": {"unscreened_plasma_energy_of_free_electrons_eV": 8.66, "lowest_plasmon_eV": 14.11, "interband_onset_eV": null, "reflectance_percent": {"450 nm": 66, "550 nm": 65, "633 nm": 62, "650 nm": 61}, "permittivity_at_633_nm": {"ε1": -3.9, "ε2": 29}, "interband_ε2": {"0.5 eV": 10, "0.75 eV": 7.2, "1 eV": 1.5, "1.25 eV": 0.95, "1.5 eV": 3.1, "2 eV": 28, "3 eV": 15, "5 eV": 6.5}, "plasmonic_quality_−ε1/ε2_at_633_nm": 0.13, "colour_CIELAB": {"L*": 84, "a*": -1, "b*": -2, "C*": 2}, "sunlight_absorbed_by_an_opaque_piece_percent": 28, "daylight_through_a_10_nm_film_percent": 15, "absorption_of_a_small_sphere_in_water_um2_per_um3": {"400 to 700 nm": 11, "700 to 1350 nm": 5.8}, "mean_interband_ε2_from_800_to_2500_nm": 4.0}, "ground_state": {"method": "r²SCAN", "program": "dft", "energy_above_hull_meV_per_atom": 39, "magnetic_order": "none"}, "notes_on_the_results": {"notes": ["The mean ε₁ first rises through zero at 1.54 eV, but with an ε₂ of 7.1 that is too damped to count as a plasmon. The lowest zero that is sharp, or has little loss, is the plasmon at 14.11 eV.", "Up to 8 eV, the mean ε₂ of the transitions between bands has a local peak of 28 at 2.0 eV. It is already over 1 at 0.3 eV, the lowest energy that is looked at, so no onset is given. But it falls under 1 higher up. Counting only energies below 5 eV, it stays there longest from 1.11 eV, and that stretch ends at 1.30 eV. A clear window, in which it stays under 1 just above the plasmon, is looked for only where the plasmon lies under 5 eV.", "Between 0.5 and 5 eV, a small sphere of it in water absorbs with its most prominent peak at 1.50 eV, where its cross-section for each volume is 30 μm² per μm³ and ε is −3.9 + 5.3i. By 5 eV that cross-section has risen further, to 82. The sphere's plasmon needs ε₁ near −3.5 and a small ε₂.", "The remaining notes are on the crystal's structure and ground state.", "Another structure of this formula, one from Alexandria in space group Pmmn, lies 15 meV per atom below the crystal."]}, "run_times": {"this_property": ["r²SCAN single point with independent-particle optics (4 atoms, 11×11×11 k-mesh, 49 bands, k·p interpolation between the k-points): 14 s on 4 vCPUs (AMD EPYC)."]}}